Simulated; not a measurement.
{"material": "amorphous B₄₅Al₃₂Y₂₃ oxide", "nominal_atomic_percent": {"Al": 12.8, "B": 18.0, "O": 60.0, "Y": 9.2}, "how_its_cells_were_made": "The learned potential PET-MAD-S 1.6 cooled 6 melts of about 100 atoms (starting temperature 3600 to 4300 K) at 99 to 120 K/ps, with its pressure corrected to DFT's, to 45% of their starting temperature, and then to 300 K in a few ps. VASP, in r²SCAN+rVV10 without spin, then relaxed each glass's atoms and volume at 0 K. Springs kept the hot anions from pairing. So fast a quench leaves more disorder than a real glass has, and the composition may really crystallise or unmix.", "caution": "Some of these results are doubtful; see the notes after them.", "cells": 6, "density": {"method": "The volume that VASP's r²SCAN+rVV10 gave after the learned potential's quench.", "known_error": "It was 4% from the measured density (root mean square) in 45 oxide glasses and dense films.", "g_per_cm3": 3.29}, "thermal_conductivity": {"method": "Calculated by the harmonic theory of Allen and Feldman, in r²SCAN+rVV10 without spin, by our plane-wave PAW DFT code. That relaxed each cell's atoms again at its volume, to 0.003 eV/Å, and found its force constants by perturbation theory, at 500 eV and Γ. They were interpolated to 4×4×4 wavevectors, with the long-ranged forces of the Born charges. A mode's diffusivity sums its couplings to the others by the heat flux, and we gave that sum's delta function a Gaussian's standard deviation of 1.4 to 1.5 meV, which is four spacings of the lower half of the modes. The modes have Bose–Einstein statistics, and the structure is frozen at every temperature. Anharmonicity, the long free paths of sound waves, any electrons' heat and a film's interfaces are left out.", "known_error": "It usually reads low, and it failed its check on films. For about 55 bulk oxide glasses at room temperature, it gave a median 0.8 of the measured value, and 0.65 to 1.1 for eight in ten. About a quarter of those were measured as diffusivities, which we multiplied by our own heat capacities. For 19 oxide and nitride films the median was 0.8 too, but that range was 0.5 to 1.6, and it predicted the changes between one laboratory's films no better than assuming none. In–Zn and In–Ga–Zn oxides read 0.45 to 0.75, and no oxide of Hf or Zr could be checked. Other temperatures are nearly unchecked, and the cold values can be much lower still, as Si₃N₄'s was at 100 K.", "numerical_tests": "In tests on three to fourteen oxide cells each, other k-points, a higher cutoff or HSE06 moved the value at 300 K by under 2%. Twice the atoms moved Al₂O₃'s by 2%, and SiO₂'s by −1 ± 8%. VASP's force constants, with our own sum, agreed within 3% in two cells.", "at_300_k_w_per_m_k": 0.766, "its_standard_error_over_the_cells": 0.02, "by_cell_at_300_k_w_per_m_k": {"1": 0.8, "2": 0.794, "3": 0.78, "4": 0.711, "5": 0.719, "6": 0.794}, "thermal_diffusivity_at_300_k_mm2_per_s": 0.353, "by_temperature_w_per_m_k": {"100 K": 0.403, "150 K": 0.549, "200 K": 0.648, "250 K": 0.716, "300 K": 0.766, "400 K": 0.833, "500 K": 0.874, "600 K": 0.901}}, "minimum_thermal_conductivity": {"method": "Cahill and Pohl's formula, for comparison, with the speeds of sound from Voigt's averages of VASP's r²SCAN+rVV10 elastic constants. For those a learned potential proposed how the ions follow a strain.", "known_error": "For about 75 oxides and nitrides, the value at 300 K was a median 1.0 times the measured one, and 0.7 to 1.6 for eight in ten. Such cells' Young's moduli average about a fifth under the measured ones, so the speeds are probably a tenth low.", "longitudinal_and_transverse_speeds_km_per_s": [6.05, 3.17], "at_300_k_w_per_m_k": 1.1, "at_high_temperature_w_per_m_k": 1.3}, "thermodynamics": {"method": "Our harmonic sums over the same r²SCAN+rVV10 modes of our DFT code, at constant volume.", "known_error": "They weren't checked against measurements. They leave out anharmonicity, expansion, the glass transition and the configurational entropy.", "heat_capacity_j_per_g_k": {"100 K": 0.245, "150 K": 0.38, "200 K": 0.492, "250 K": 0.584, "300 K": 0.66, "400 K": 0.774, "500 K": 0.851, "600 K": 0.904}, "vibrational_entropy_at_300_k_j_per_k_and_mole_of_atoms": 14.8, "zero_point_energy_mev_per_atom": 102.0}, "vibrations": {"method": "Our sums over the same harmonic r²SCAN+rVV10 modes and Allen–Feldman diffusivities of our DFT code, with the cells pooled. A participation ratio is 1 where all atoms share a mode's energy equally.", "known_error": "They weren't checked against measurements. In four cells of various glasses, VASP's wavenumbers agreed within about 5 cm⁻¹ (root mean square). So small a cell describes the lowest band poorly, and overstates a localised mode's participation ratio.", "columns": ["per cent of the modes", "their mean diffusivity in mm²/s", "per cent of the conductivity at 300 K", "their mean participation ratio at Γ", "per cent of the infrared intensity at Γ, by the Born charges of every cell"], "by_wavenumber_per_cm": {"0 to 100": [5.3, 0.755, 18.3, 0.28, 0.4], "100 to 200": [14.2, 0.496, 31.2, 0.34, 2.6], "200 to 300": [14.0, 0.369, 21.3, 0.4, 5.3], "300 to 400": [11.6, 0.304, 13.0, 0.37, 6.9], "400 to 500": [8.0, 0.245, 6.3, 0.31, 5.5], "500 to 600": [7.7, 0.185, 3.8, 0.27, 5.5], "600 to 700": [9.3, 0.138, 2.8, 0.24, 8.3], "700 to 800": [8.1, 0.129, 1.8, 0.19, 8.6], "800 to 900": [4.3, 0.115, 0.7, 0.12, 6.7], "900 to 1000": [3.7, 0.055, 0.2, 0.08, 4.3], "1000 to 1100": [2.9, 0.027, 0.1, 0.06, 2.8], "1100 to 1200": [1.6, 0.079, 0.1, 0.06, 6.9], "1200 to 1300": [3.3, 0.151, 0.2, 0.08, 13.0], "1300 to 1400": [2.7, 0.117, 0.1, 0.07, 8.8], "1400 to 1500": [2.7, 0.181, 0.1, 0.06, 11.2], "1500 to 1600": [0.6, 0.194, 0.0, 0.03, 3.2], "1900 to 2000": [0.1, 0.017, 0.0, 0.02, 0.3]}}, "dielectric_response": {"method": "Perturbation theory in r²SCAN+rVV10 by our DFT code, on a shifted 2×2×2 mesh, with the ions' part from the harmonic modes at Γ. One soft mode can dominate that part in a cell, so these are medians over every cell.", "known_error": "These weren't themselves checked against measurements. In 356 oxide cells both constants were a median 2% above those of a method in VASP, whose static constant erred by about 25% against measured oxides. That one was 1.6 to 1.8 times too high for five of nine films with much La or Zr, and only 0.4 to 0.6 of the four highest measured constants, those of Nb₂O₅, SrTa₂O₆, LaLuO₃ and a bismuth borate.", "electronic_dielectric_constant": 2.83, "static_dielectric_constant": 8.57, "mean_born_charges_e": {"Al": 2.78, "B": 2.15, "O": -1.8, "Y": 3.63}}, "notes_on_the_results": {"caution": ["In these cells, as last relaxed in r²SCAN+rVV10 by our DFT code, boron has only two neighbours within 2 Å at 1 of 108 sites. The learned potential's fast quench often leaves such atoms, which a real glass needn't have. In r²SCAN+rVV10, cells with them typically have a harmonic mode at 1,800 to 2,100 cm⁻¹, which cells without them lack."]}, "run_times": ["r²SCAN+rVV10 relaxation, perturbation theory with a field and Allen–Feldman sums in our DFT code, 6 runs (100 atoms): 330 to 423 s each on 16 vCPUs (AMD EPYC)."]}